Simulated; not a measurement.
{"property": "formation energy and charge levels of a defect in a 2D semiconductor or insulator", "host": "monolayer WSe₂ (2H)", "formula": "WSe2", "defect": "an adatom of As", "symbol": "As_ad", "series": ["Adatoms on monolayer WSe₂, with what is put in changing", "Monolayers with As as an adatom, with the host changing"], "method": "Plane-wave PAW DFT in our DFT code, on a free-standing monolayer that repeats only in its plane, with no symmetry and no vibrations. r²SCAN+rVV10 made 101 rough relaxations in a cell of 48 sites at one k-point, from different sites, remade bonds, random moves and net spins, and from the lowest neutral shapes among 120 relaxations in the learned potential PET-MAD and in another. r²SCAN+rVV10 relaxed the lowest few at each charge in the main cell of 108 sites at Γ, and HSE06, which has no dispersion here, relaxed the lowest few of those, and each charge's shape at the next. r²SCAN+rVV10 also tried HSE06's lowest. rev-vdW-DF2 relaxed only r²SCAN+rVV10's lowest, or failing that HSE06's. Each of these three functionals has its own lattice, which is held. Forces were brought under 0.025 eV/Å. The charges from −2 to +2 were tried. The screened hybrid is a single point on HSE06's structure. It is r²SCAN with a share of exact exchange that follows the sheet's calculated screening, from 6% at short range to 100% at long range. Spin–orbit coupling is only in the values that name it, which are single points with any moment along the normal. Each listed charge's lowest state in the main cell was tested by our DFT code's search for lower electronic states. A charged cell is corrected to a lone defect by our own form of the dielectric-slab correction (after Komsa and others, Phys. Rev. X 4, 031044), with r²SCAN+rVV10's static polarisabilities and the far atoms' potentials.", "lab_check_and_known_error": "This kind missed its lab check for levels, sites and ionisation energies, and passed it for the type of doping. The levels were measured by tunnelling in Mo and W dichalcogenides on substrates, while these sheets are free, and are themselves uncertain by 0.1 to 0.35 eV. With spin–orbit shifts added, HSE06's one-electron levels missed 21 measured depths by 0.30 eV on average (14% of the gap, against a mark of 10%), mostly by being shallower, and ordered 87% of clearly different pairs rightly. Its charge transition levels missed 12 by 0.29 eV (15%), the screened hybrid's by 0.27 (14%), and both ordered only 55% rightly. HSE06 had the measured type of doping in 24 of 26 cases, and the site, shape or spin in 10 of 14, some of them measured on thicker crystals, and two hosts' ionisation energies missed by 3% on average. Before doubtful measurements were set aside those were 25 of 29, 10 of 15 and, for three hosts, 6%. No formation energy was checked against a measurement. In r²SCAN+rVV10, and mostly in Mo and W dichalcogenides, a cell about twice as large moved formation energies and levels by 0.02 eV on average (under 1% of the mean energy or gap), though a shallow carrier's can move by 0.2. In that functional VASP repeated 49 formation energies to 0.02 eV on average (0.7% of their mean size), and 99 levels to under 0.01 eV (0.3% of the gap). In 59 cases from across this kind, a search with three times the starts found an HSE06 state that was over 0.1 eV lower (4% of a typical gap) at 10 of 195 charges, by up to 0.85 eV, though at none in a Mo or W dichalcogenide.", "definitions": "A defect counts as named while its guests stay near their sites and no other atom leaves its own by most of a bond. Other defects of the same atoms, such as swaps, weren't searched in full. Charge transition levels are thermodynamic, between the lowest shapes and spins found at each charge, and include the weakly screened energy of charging a sheet in vacuum. Of the band gaps, only the screened hybrid's and G₀W₀'s have that energy too, so a level just beyond another method's edge (a negative depth) can be inside a free sheet's gap. The screened hybrid's depths can be a few tenths of an eV too large, as its gap is mostly wider than G₀W₀'s and lacks spin–orbit coupling. A substrate or a dielectric would narrow the gap, and make donors and acceptors shallower. A carrier spreads over the cell if its mean weight on the outer half of the atoms is over 60% of that on all. A charge that is only such a carrier isn't counted, and a method that doesn't hold a charge has no value for its levels. A defect that is positive at mid-gap acts as a donor, and one that is negative as an acceptor, while a neutral one may still be a deep trap. There two charges are given where a level lies within 0.1 eV, and a neutral defect's spread carrier counts as given up. The screening length is 2π times the in-plane polarisability. One-electron levels are Kohn–Sham eigenvalues above that method's valence band, aligned by the far atoms with no charge correction. They're among the ten bands on either side of the last filled one, less those that spread over the cell. Without spin or spin–orbit coupling each holds two electrons. HSE06's solid reservoirs have r²SCAN+rVV10's cells, which are scaled to its own minimum unless they hold layers, chains or molecules. In a limit that is rich in one of the host's elements, the monolayer sets the other's, and no further compound is considered. A method in which the monolayer is unstable against its elements has no such limits. Heights count from the bent sheet, and nearest atoms are in Å from the defect's middle, with z along the normal. Moments are Hirshfeld's. A small v is a vacancy.", "notes": ["In HSE06 and r²SCAN+rVV10 neutral As_ad is metastable, since the same atoms are lower as another defect, which is described at the end. No barrier between them was calculated, and no other neutral value is of that form.", "As_ad(0) is counted, in r²SCAN+rVV10 and the runs that start from it, with another shape. There: One As lies 3.04 Å beyond the sheet's outer plane of atoms, in a hollow, with 3 Se at 3.58 Å. No covalent bond's length joins the As to the sheet.", "At the charge +2, HSE06 didn't hold a further hole at the defect.", "At the charge -2, r²SCAN+rVV10 didn't hold a further electron at the defect.", "In HSE06 the charge +1 is stable over less than 0.15 eV, which is within the method's error.", "In HSE06 the charge -1 is stable over less than 0.15 eV, which is within the method's error."], "host_values": {"lattice_constants_Å": {"HSE06": [3.287], "r²SCAN+rVV10": [3.299], "rev-vdW-DF2": [3.304]}, "bonds_in_HSE06_Å": {"W–Se": [2.52]}, "band_gap_eV": {"HSE06": 2.08, "screened hybrid": 2.58, "r²SCAN+rVV10": 1.7, "rev-vdW-DF2": 1.6, "r²SCAN+rVV10 with spin–orbit coupling": 1.41, "G₀W₀ from r²SCAN, on HSE06's structure": 2.35}, "valence_band_from_the_vacuum_eV": {"HSE06": -5.47, "screened hybrid": -5.77, "r²SCAN+rVV10": -5.34, "rev-vdW-DF2": -5.31, "r²SCAN+rVV10 with spin–orbit coupling": -5.09}, "static_screening_length_in_r²SCAN+rVV10_Å": 44.1, "formation_energy_eV_per_formula_unit": {"HSE06": -1.94, "r²SCAN+rVV10": -1.62, "rev-vdW-DF2": -1.48}}, "formation_energy_when_neutral_eV": {"caution": "Some of these results are doubtful; see the notes after them.", "from solid As (R-3m)": {"HSE06": 2.7, "r²SCAN+rVV10": 2.86, "rev-vdW-DF2": 2.92}, "notes_on_the_results": {"caution": ["At the charge 0, r²SCAN+rVV10 has another shape or spin than HSE06, and rev-vdW-DF2 starts from that. At the charge 0 the same atoms were 0.8 eV lower as another defect, in HSE06, which isn't counted."]}}, "energy_released_as_the_free_neutral_atom_joins_the_sheet_eV": {"HSE06": 0.03, "r²SCAN+rVV10": 0.21, "rev-vdW-DF2": 0.27}, "charge_with_the_Fermi_level_at_mid_gap": {"HSE06": "0", "screened hybrid": "0", "r²SCAN+rVV10": "0", "rev-vdW-DF2": "0"}, "charges_stable_within_the_gap": {"HSE06": [1, 0, -1], "screened hybrid": [1, 0, -1]}, "charge_transition_levels": [{"transition": "(+1/0)", "caution": "Some of these results are doubtful; see the notes after them.", "from_the_vacuum_eV": {"HSE06": -5.33, "screened hybrid": -5.3, "r²SCAN+rVV10": -5.22, "rev-vdW-DF2": -5.19, "r²SCAN+rVV10 with spin–orbit coupling": -5.21}, "above_the_valence_band_eV": {"HSE06": 0.14, "screened hybrid": 0.46, "r²SCAN+rVV10": 0.12, "rev-vdW-DF2": 0.12, "r²SCAN+rVV10 with spin–orbit coupling": -0.12}, "below_the_conduction_band_eV": {"HSE06": 1.94, "screened hybrid": 2.11, "r²SCAN+rVV10": 1.58, "rev-vdW-DF2": 1.47, "r²SCAN+rVV10 with spin–orbit coupling": 1.53}, "notes_on_the_results": {"caution": ["At the charge 0, r²SCAN+rVV10 has another shape or spin than HSE06, and rev-vdW-DF2 starts from that. At the charge 0 the same atoms were 0.8 eV lower as another defect, in HSE06, which isn't counted."]}}, {"transition": "(0/-1)", "caution": "Some of these results are doubtful; see the notes after them.", "from_the_vacuum_eV": {"HSE06": -3.42, "screened hybrid": -3.59, "r²SCAN+rVV10": -3.76, "rev-vdW-DF2": -4.08, "r²SCAN+rVV10 with spin–orbit coupling": -3.78}, "above_the_valence_band_eV": {"HSE06": 2.06, "screened hybrid": 2.17, "r²SCAN+rVV10": 1.58, "rev-vdW-DF2": 1.23, "r²SCAN+rVV10 with spin–orbit coupling": 1.31}, "below_the_conduction_band_eV": {"HSE06": 0.02, "screened hybrid": 0.4, "r²SCAN+rVV10": 0.12, "rev-vdW-DF2": 0.37, "r²SCAN+rVV10 with spin–orbit coupling": 0.1}, "notes_on_the_results": {"caution": ["At the charge 0, r²SCAN+rVV10 has another shape or spin than HSE06, and rev-vdW-DF2 starts from that. At the charge 0 the same atoms were 0.8 eV lower as another defect, in HSE06, which isn't counted."]}}], "agreement_of_the_methods": "HSE06, r²SCAN+rVV10 and rev-vdW-DF2 agree on the sign of the formation energy from the elements, and span 0.22 eV, or 8% of the largest. HSE06, screened hybrid, r²SCAN+rVV10 and rev-vdW-DF2 agree on its charge at mid-gap. From the vacuum, the 4 functionals' (+1/0) levels span 0.14 eV, or 7% of HSE06's gap. From the vacuum, the 4 functionals' (0/-1) levels span 0.66 eV, or 32% of HSE06's gap.", "states": [{"charge": 1, "method": "HSE06", "net_spin_μB": 2, "structure": "One As lies 2.29 Å beyond the sheet's outer plane of atoms, in line with a site of Se along the normal, with 1 Se at 2.38 Å.", "largest_moments_μB": ["As 1.69", "Se 0.06"], "Bader_charges_e": ["As +0.39"], "one_electron_levels_in_the_gap_eV": {"HSE06": ["1.60: up, empty, 35% on As, 34% on Se, 32% on W", "0.80 (×2): down, empty, 71% on As, 15% on Se, 14% on W", "1.91: down, empty, 38% on W, 37% on Se, 26% on As"], "r²SCAN+rVV10 with spin–orbit coupling": ["0.15: empty", "0.30: empty", "1.06: empty", "1.30: empty"]}, "charge_correction_eV": 0.84, "nearest_atoms": ["As 0.00 0.00 3.96", "Se 0.00 0.00 1.58", "Se -1.65 2.87 1.68", "Se -3.31 0.00 1.68", "Se 1.66 2.87 1.68", "Se -1.66 -2.87 1.68", "Se 3.32 0.00 1.68", "Se 1.66 -2.87 1.68"]}, {"charge": 0, "method": "HSE06", "net_spin_μB": 3, "structure": "One As lies 3.46 Å beyond the sheet's outer plane of atoms, in a hollow, with 3 Se at 3.95 Å. No covalent bond's length joins the As to the sheet.", "largest_moments_μB": ["As 2.86"], "Bader_charges_e": ["As +0.01"], "one_electron_levels_in_the_gap_eV": {"HSE06": [], "r²SCAN+rVV10 with spin–orbit coupling": []}, "nearest_atoms": ["As 0.00 0.00 5.12", "Se -1.64 0.94 1.66", "Se 1.65 0.94 1.66", "Se 0.01 -1.90 1.66", "Se 0.01 3.79 1.66", "Se -3.28 -1.90 1.66", "Se 3.29 -1.90 1.66"], "next_states_found": [{"higher_by_eV": {"HSE06": 0.19}, "net_spin_μB": 1, "structure": "One As lies 2.28 Å beyond the sheet's outer plane of atoms, in line with a site of Se along the normal, with 1 Se at 2.33 Å."}]}, {"charge": -1, "method": "HSE06", "net_spin_μB": 0, "structure": "One As lies 2.23 Å beyond the sheet's outer plane of atoms, in line with a site of Se along the normal, with 1 Se at 2.24 Å.", "Bader_charges_e": ["As -0.25"], "one_electron_levels_in_the_gap_eV": {"HSE06": ["1.16 (×2): filled, 61% on As, 19% on Se, 19% on W"], "r²SCAN+rVV10 with spin–orbit coupling": ["0.78 (×2): filled", "0.86 (×2): filled"]}, "charge_correction_eV": 0.87, "nearest_atoms": ["As 0.00 0.00 3.87", "Se 0.00 -0.01 1.63", "Se -1.63 2.82 1.66", "Se -3.26 0.00 1.66", "Se 1.64 2.82 1.66", "Se -1.62 -2.84 1.66", "Se 3.27 0.00 1.66", "Se 1.63 -2.84 1.66"], "next_states_found": [{"higher_by_eV": {"HSE06": 0.29}, "net_spin_μB": 2, "structure": "One As lies 2.62 Å beyond the sheet's outer plane of atoms, in a hollow, with 3 Se at 3.19 Å."}]}], "lowest_neutral_shapes_of_the_search": [{"method": "r²SCAN+rVV10, roughly, in the small cell", "above_the_lowest_eV": 0.0, "net_spin_μB": 3, "structure": "One As lies 3.04 Å beyond the sheet's outer plane of atoms, in a hollow, with 3 Se at 3.58 Å. No covalent bond's length joins the As to the sheet."}, {"method": "r²SCAN+rVV10, roughly, in the small cell", "above_the_lowest_eV": 0.01, "net_spin_μB": 1, "structure": "One As lies 2.26 Å beyond the sheet's outer plane of atoms, in line with a site of Se along the normal, with 1 Se at 2.31 Å."}, {"method": "r²SCAN+rVV10, roughly, in the small cell", "above_the_lowest_eV": 0.48, "net_spin_μB": 1, "structure": "One As lies 2.64 Å beyond the sheet's outer plane of atoms, in a hollow, with 3 Se at 3.25 Å. No covalent bond's length joins the As to the sheet."}], "the_same_neutral_atoms_as_another_defect": {"lower_by_eV": {"HSE06": 0.83, "r²SCAN+rVV10": 1.04}, "method": "HSE06", "net_spin_μB": 1, "structure": "One Se lies 2.15 Å outwards and 0.08 Å sideways from a site of Se, with 1 As at 2.23 Å. From it, that site's other neighbours are 3 W at 4.26 and 4.30 (×2) Å. One As lies 0.08 Å inwards and 0.05 Å sideways from a site of Se, with 1 Se at 2.23 Å and 3 W at 2.49 and 2.52 (×2) Å."}, "run_times": ["r²SCAN+rVV10 single point in our DFT code (48 atoms): 18 s on 4 vCPUs (AMD EPYC).", "r²SCAN+rVV10 rough relaxations of the search, up to eight in turn, in our DFT code, 20 runs (49 atoms): 61 to 8,016 s each on 4 vCPUs (AMD EPYC, AMD EPYC 9755, Intel Xeon).", "relaxations with a learned potential, and not DFT (49 atoms): 10 s on one shared H100.", "relaxations with the learned potential PET-MAD, and not DFT (49 atoms): 75 s on 16 vCPUs (AMD EPYC).", "r²SCAN+rVV10 single point in our DFT code, 5 runs (108 to 109 atoms): 36 to 147 s each on 16 vCPUs (AMD EPYC, AMD EPYC 9755, Intel Xeon 6975P-C).", "r²SCAN+rVV10 relaxation in our DFT code, 12 runs (109 atoms): 84 to 707 s each on 16 vCPUs (AMD EPYC, AMD EPYC 9755, Intel Xeon).", "HSE06 single point in our DFT code (108 atoms): 14 s on one H200.", "HSE06 relaxation in our DFT code, 10 runs (109 atoms): 14 to 36 s each on one H100.", "r²SCAN+rVV10 search for a lower electronic state in our DFT code, 5 runs (109 atoms): 319 to 1,175 s each on 16 vCPUs (AMD EPYC 9755, Intel Xeon, Intel Xeon 6975P-C).", "HSE06 search for a lower electronic state in our DFT code, 4 runs (109 atoms): 36 to 73 s each on one H100.", "screened hybrid single point in our DFT code (108 atoms): 24 s on one H100.", "screened hybrid single point with a search for a lower electronic state in our DFT code, 3 runs (109 atoms): 58 to 98 s each on one H100.", "rev-vdW-DF2 single point in our DFT code (108 atoms): 27 s on 16 vCPUs (AMD EPYC).", "rev-vdW-DF2 relaxation with a search for a lower electronic state in our DFT code, 3 runs (109 atoms): 114 to 385 s each on 16 vCPUs (AMD EPYC 9755, Intel Xeon 6975P-C, Intel Xeon Platinum 8488C).", "r²SCAN+rVV10 spin–orbit single point in our DFT code (108 atoms): 14 s on one H100.", "r²SCAN+rVV10 spin–orbit single point with a search for a lower electronic state in our DFT code, 3 runs (109 atoms): 21 to 65 s each on one H100."]}